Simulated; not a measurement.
{"formula": "NaOsH2Br8", "space_group": "C2/m", "property": "Mössbauer parameters", "of": {"nucleus": "189Os"}, "method": {"name": "r²SCAN+rVV10", "program": "dft", "known_error": "These runs use the DFT code's usual PAW data, as the ground state did."}, "notes": ["The parameters are for atoms at rest. Velocities are for the γ ray of 36.2 keV. The coupling is eQVzz, for the ground level's tabulated quadrupole moment Q of +860 mb (Stone, IAEA, INDC(NDS)-0833, 2021).", "The hyperfine field rests on the calculated magnetic order, leaves out its orbital and dipolar parts, which can be as large, and isn't given as a value. It has hardly been tested at this nucleus, and may be several times off.", "The isomer shift is against a source of ¹⁸⁹Ir, from the density at the nucleus by a straight line that is fitted to the measured shifts of 5 sites. So few sites, none of them in an alloy, make the known error itself unsure, and three of them are complex ions, which we calculated in salts of our own choice. We haven't compared this nucleus's calculated couplings with measured ones.", "Spin–orbit coupling is left out, which can move the gradients at and beside Os. In our tests it moved some heavy elements' by next to nothing, and Bi's in Bi₂Se₃ by over half.", "The gradients are those of the magnetic state, whose order, uneven filling of the orbitals or slight distortion can give a site a gradient or an asymmetry that the structure's symmetry forbids.", "The gradient at Os depends on how its open d shell is filled, which spin–orbit coupling, left out here, can change. In our tests on four salts of Fe with nearly degenerate d orbitals, the splittings were mostly 1.6 to 3 times too large.", "The remaining notes are on the crystal's structure and ground state.", "Without a U, the gap in r²SCAN+rVV10 of a compound with moments on an open d shell can be several times too narrow.", "The magnetic orders were compared without spin–orbit coupling, which is strong on Os, and can change which is lowest.", "r²SCAN+rVV10 can choose the wrong magnetic order, or give one to a crystal that really has none."], "values": {"sites": {"Os": {"isomer_shift_mm_per_s": 0.3, "quadrupole_coupling_mm_per_s": -4.85, "Vzz_1e21_V_per_m2": -6.8, "asymmetry": 0.74, "Vzz_axis": "along a (towards a neighbouring Br)", "contact_hyperfine_field_T": null}}}, "structure": {"cell": {"a": 10.314, "b": 7.74, "c": 8.004, "beta": 92.36}, "sites": [["Na", "2a", 0, 0, 0], ["Os", "2c", 0, 0, 0.5], ["H", "4i", 0.2744, 0, 0.8039], ["Br", "4i", 0.2387, 0, 0.5071], ["Br", "4i", 0.2885, 0, 0.9852], ["Br", "8j", 0.0031, 0.2296, 0.715]], "relaxed_in": "r²SCAN+rVV10", "starting_structure": "a calculated one from the Alexandria database"}, "ground_state": {"method": "r²SCAN+rVV10", "program": "dft", "energy_above_hull_meV_per_atom": 8, "magnetic_order": "antiferromagnetic"}, "notes_on_the_results": {"notes": ["At Os the calculation gives a contact hyperfine field of size 51.7 T.", "By Löwdin's projections in the DFT code, Os's d orbitals hold 6.32 electrons, and dxy + dx²−y² − (dxz + dyz)/2 − dz² is −0.07, with z along the axis of Vzz. These counts move charge from anions to cations, so they compare only between sites with like neighbours, and to about 0.03 electron. A positive imbalance makes Vzz more positive, but uneven p orbitals, which aren't counted, often outweigh it.", "The remaining notes are on the crystal's structure and ground state.", "The crystal's relaxation began in space group P-1 with 12 atoms in the primitive cell, and ended within 0.03 Å of the higher symmetry of space group C2/m."]}, "run_times": {"this_property": ["r²SCAN+rVV10 single point with electric field gradients (24 atoms, 72 k-points, spin-polarised): 37 s on 16 vCPUs (Intel Xeon).", "r²SCAN+rVV10 single point (24 atoms, 72 k-points, spin-polarised): 74 s on 16 vCPUs (Intel Xeon).", "Together these used 30 vCPU-minutes."]}}